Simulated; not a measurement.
{"formula": "SrPtAgGa2", "space_group": "P4/nmm", "property": "plasma frequency and Fermi velocity", "method": {"name": "r²SCAN", "program": "The DFT code and BoltzTraP2 26.3.1", "known_error": "In our tests on 28 metals, its plasma frequencies missed the measured ones by 13% in the median and were mostly too high, most of all in the magnets Fe and FeSn, at 1.7 and 2.6 times the measured."}, "notes": ["BoltzTraP2 interpolated the bands from 252 irreducible k-points. The sums over the Fermi surface are at 300 K, without spin–orbit coupling. The plasma frequency is Drude's, unscreened. All electrons are taken to have one mean free path λ, which isn't calculated. Correlations that make electrons heavier are left out."], "values": {"plasma_frequency_eV": 4.72, "rms_fermi_velocity_1e5_m_per_s": 5.97, "resistivity_times_mean_free_path_1e-16_ohm_m2": 13.7, "lowest_plasma_frequency_eV": 3.72, "highest_plasma_frequency_eV": 5.15, "resistivity_times_mean_free_path_along_best_axis_1e-16_ohm_m2": 11.2, "resistivity_times_mean_free_path_along_worst_axis_1e-16_ohm_m2": 24.2}, "structure": {"origin_choice": 2, "cell": {"a": 4.467, "c": 10.399}, "sites": [["Sr", "2c", 0.25, 0.25, 0.257], ["Pt", "2c", 0.25, 0.25, 0.6208], ["Ag", "2a", 0.75, 0.25, 0], ["Ga", "2b", 0.75, 0.25, 0.5], ["Ga", "2c", 0.25, 0.25, 0.8604]], "relaxed_in": "r²SCAN", "starting_structure": "a calculated one from the Open Quantum Materials Database"}, "ground_state": {"method": "r²SCAN", "program": "dft", "energy_above_hull_meV_per_atom": 10, "magnetic_order": "none"}, "notes_on_the_results": {"notes": ["The plasma frequency is 5.15 eV in the ab plane and 3.72 along c, with a root mean square of 4.72. On their own k-mesh, these sums have 0.50 states per eV and atom at the Fermi level.", "The resistivity times λ is 11.2 × 10⁻¹⁶ Ω m² in the ab plane and 24.2 along c, with a harmonic mean of 13.7."]}, "run_times": {"this_property": ["r²SCAN single point with band energies (10 atoms, 256 k-points, bands at 50 k-points): 24 s on 4 vCPUs (AMD EPYC).", "r²SCAN single point with band energies, 4 runs (10 atoms, 256 k-points): from 12 s (bands at 105 k-points) to 20 s (bands at 320 k-points) on 16 vCPUs (AMD EPYC), summing to 65 s.", "BoltzTraP2, band interpolation and Boltzmann transport, 3 runs (10 atoms, 10 bands): from 6 s (50 irreducible k-points) to 7 s (252 irreducible k-points) on 4 vCPUs (Intel Xeon), summing to 20 s.", "Together these used 20 vCPU-minutes."]}}